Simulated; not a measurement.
{"formula": "VNiZn2", "space_group": "P4mm", "property": "optical response and colour of a metal", "method": {"name": "r²SCAN", "program": "dft", "known_error": "In our tests on 21 metals, its reflectance near 633 nm missed the measured one by 4 percentage points in the median, but by 19 to 28 in copper, TiN and AuAl₂, and in an earlier test by 38 in VN."}, "notes": ["The spectrum is that of independent particles, without local fields or spin–orbit coupling. The free electrons' damping isn't calculated, but taken as 0.1 eV. The transitions between bands are smeared by 0.1 eV, and their lifetimes, which would smooth peaks and dips, are left out.", "A reflectance is a flat surface's at normal incidence, and the colour is that of its mirror reflection in daylight. They and ε are means over polarisations. The film is free-standing and has that mean ε, and the sunlight is AM1.5G. The sphere is far smaller than the wavelength, and a value for a range is a mean over photon energy. The dip is the lowest clear local minimum from 390 to 750 nm, and its place is only rough.", "These are the figures of the magnetic order that is given, and can change much with that order. The plasma energy and colour can be far off if the moments are false.", "The lowest plasmon is taken as the first energy at which ε₁ rises through zero with an ε₂ under 2, or under 5 if that zero is sharp. The strongest peak of energy loss can lie far higher. Over 8 eV ε₁ often grazes zero, so the plasmon can be many eV wide, and another zero could have counted. Its energy hasn't been tested against measurement."], "caution": "The crystal's structure or ground state is in some doubt; see the notes after the results.", "structure": {"cell": {"a": 2.638, "c": 7.336}, "sites": [["V", "1a", 0, 0, 0], ["Ni", "1b", 0.5, 0.5, 0.2352], ["Zn", "1a", 0, 0, 0.4627], ["Zn", "1b", 0.5, 0.5, 0.7314]], "relaxed_in": "r²SCAN", "starting_structure": "a calculated one from the Alexandria database"}, "values": {"unscreened_plasma_energy_of_free_electrons_eV": 3.63, "least_unscreened_plasma_energy_over_polarisations_eV": 3.39, "polarisation_of_plasmon_and_onset": "none, as they are those of the mean ε", "lowest_plasmon_eV": 14.34, "interband_onset_eV": null, "reflectance_percent": {"450 nm": 56, "550 nm": 58, "633 nm": 53, "650 nm": 54}, "permittivity_at_633_nm": {"ε1": 4.7, "ε2": 24}, "dip_in_reflectance": {"wavelength_nm": 620, "reflectance_percent": 53}, "interband_ε2": {"0.5 eV": 63, "0.75 eV": 57, "1 eV": 55, "1.25 eV": 32, "1.5 eV": 27, "2 eV": 24, "3 eV": 21, "5 eV": 10}, "colour_CIELAB": {"L*": 80, "a*": -4, "b*": 0, "C*": 4}, "sunlight_absorbed_by_an_opaque_piece_percent": 40, "daylight_through_a_10_nm_film_percent": 16, "width_of_hyperbolic_range_eV": 0.0, "absorption_of_a_small_sphere_in_water_um2_per_um3": {"400 to 700 nm": 11, "700 to 1350 nm": 4.4}, "mean_interband_ε2_from_800_to_2500_nm": 46}, "ground_state": {"method": "r²SCAN", "program": "dft", "energy_above_hull_meV_per_atom": 51, "magnetic_order": "antiferromagnetic"}, "notes_on_the_results": {"notes": ["The free electrons' plasma energy is 3.63 eV (3.8 across c and 3.4 along c). The mean ε₁ first rises through zero at 0.45 eV, but with an ε₂ of 74 that is too damped to count as a plasmon. The lowest zero that is sharp, or has little loss, is the plasmon at 14.34 eV.", "The mean ε₂ of the transitions between bands is already over 1 at 0.3 eV, the lowest energy that is looked at, so no onset is given. A clear window, in which it stays under 1 just above the plasmon, is looked for only where the plasmon lies under 5 eV.", "At 633 nm, depending on the polarisation, it reflects 52% across c and 56% along c, a contrast of 3 points by the unrounded values.", "The absorption of a small sphere of it in water has no strong, clear peak between 0.5 and 5 eV, but rises to 52 μm² per μm³ by 5 eV. The sphere's plasmon needs ε₁ near −3.5 and a small ε₂.", "From 1.36 eV to 1.81 eV, ε₁ is negative for one polarisation and positive for another, and that is the widest of several such stretches. But to count as hyperbolic it has to be larger in size than ε₂ in both, and no such range is 0.05 eV wide. Within that stretch it comes nearest at 1.41 eV, where ε is 2.9 + 23i across c and −4.2 + 33i along c.", "The remaining notes are on the crystal's structure and ground state.", "Only some starts reach its moments, and DFT often gives such a metal moments that the real one lacks, so this one's may not be real."]}, "run_times": {"this_property": ["r²SCAN single point with independent-particle optics (8 atoms, 1,125 k-points, 109 bands, k·p interpolation between the k-points, spin-polarised): 4.4 min on 4 vCPUs (AMD EPYC)."]}}